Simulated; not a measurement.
{"formula": "CeNiSi", "space_group": "I4_1md", "property": "a calculation that gave no result", "of": {"calculation": "magnetocrystalline anisotropy", "settings": {"functional": "r2SCAN", "self-consistent": false}}, "method": {"name": "magnetocrystalline anisotropy, for the crystal as relaxed in r²SCAN", "program": "dft"}, "notes": ["The remaining notes are on the crystal's structure and ground state.", "r²SCAN leaves the 4f electron of trivalent Ce at the Fermi level, which can make an insulator a metal. A partly filled 4f shell has several states in r²SCAN, and a calculation can end in one that is up to 0.1 eV per atom above the lowest.", "r²SCAN can give a metal moments that are too large, or that the real one lacks, and can choose the wrong order."], "structure": {"cell": {"a": 4.038, "c": 13.893}, "sites": [["Ce", "4a", 0, 0, 0], ["Ni", "4a", 0, 0, 0.4121], ["Si", "4a", 0, 0, 0.5808]], "relaxed_in": "r²SCAN", "starting_structure": "a calculated one from the Materials Project"}, "ground_state": {"method": "r²SCAN", "program": "dft", "energy_above_hull_meV_per_atom": 4, "magnetic_order": "ferromagnetic"}, "notes_on_the_results": {"notes": ["The anisotropy is not settled, since the spins' response to spin–orbit coupling could not be solved."]}, "run_times": {"this_calculation": ["r²SCAN single point with force-theorem magnetic anisotropy, stopped by an error (6 atoms, 486 k-points, spin-polarised): 43 s on 16 vCPUs (AMD EPYC)."]}}